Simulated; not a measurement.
{"material": "amorphous La₀.₆Si₀.₄O₁.₇ on GaN", "family": "amorphous insulators on GaN and silicon carbide", "design": {"channel": "GaN", "host": "La", "guest": "Si", "share": 0.4, "nitrogen": 0}, "what": "one cell of amorphous La₀.₆Si₀.₄O₁.₇", "formula": "La22O63Si15", "method": "Quenched from the melt with the learned potential PET-MAD, which also gave the vibrations, and relaxed with its cell in r²SCAN (our DFT code). The gap with vibrations is from one snapshot, so its difference from the gap at rest is noisy. A gap is at Γ. It passes over one filled level for every 20 anions, and up to as many empty ones that are spread over fewer than ten atoms. The optical permittivity is from r²SCAN in VASP.", "check_against_measurements": {"summary": "Barriers for holes were compared with 18 photoemission values from three groups, mostly of simple oxides on GaN. A change of insulator within one group's values was 0.63 eV off, against 1.03 eV for predicting no change, but among the metal oxides alone it was hardly better than predicting no change. Barriers for electrons failed the same check (1.6 eV off, no better than no change), and oxynitrides, the interface's own dipole and the other properties are unchecked.", "properties": {"barrier for holes": {"bar": "missed, with an error in a change of 0.63 eV, where 0.5 was allowed and predicting no change gives 1.03", "least_change_taken_as_resolved": "0.65 eV"}}, "failed": {"barrier for electrons": "an error in a change of 1.63 eV, against a bar of 0.50 and 1.60 for predicting no change"}}, "known_limit": "Against 12 measured cases on GaN and SiC, ten of this method's conduction edges were within about 0.8 eV, as often high as low. MgO's was about 3 eV too low, and that of an oxide of Al and Ti 1.5 eV too high. So a change in the barrier for electrons between insulators was no better than predicting none.", "caveats": ["By our own rule, a cell is partly crystallised if its cations' strongest Bragg peak is over half a perfect crystal's. Glassy ones have 0.15 to 0.4 of it, and some lie between.", "The hybrid's gaps of these glasses can miss those of real films by about 2 eV either way. Silica's is 9.9 eV against a measured 8.9 (Afanas'ev and Stesmans, 2000), and MgO's barriers on GaN are 2.3 eV for holes and 0.1 for electrons, against a measured 1.2 and 2.8 (Supardan and colleagues, 2019)."], "quench_ps": 14.4, "partly_crystallised": false, "density_g_cm3": 4.904, "optical_permittivity_zz": 3.342, "gap_ev": {"r2scan": 4.77, "hse06": 5.918, "dielectric_dependent_pbe0": 7.115, "dielectric_dependent_pbe0_with_vibrations": 6.59}, "cations": {"La": {"anions_around": 7.182, "median_bond_angstrom": 2.5}, "Si": {"anions_around": 4.0, "median_bond_angstrom": 1.629}}, "largest_force_left_ev_angstrom": 0.033, "structure_from_learned_potential": {"lattice_angstrom": [[11.516, 0.0, 0.0], [0.0, 11.516, 0.0], [0.0, 0.0, 11.516]], "sites_fractional": [["O", 0.3966, 0.21, 0.2195], ["La", 0.9197, 0.0479, 0.3816], ["La", 0.2775, 0.9706, 0.7259], ["La", 0.4367, 0.4363, 0.2324], ["O", 0.6228, 0.3532, 0.2358], ["O", 0.292, 0.9006, 0.9302], ["O", 0.1029, 0.4205, 0.7463], ["La", 0.9314, 0.8161, 0.8254], ["La", 0.1949, 0.2712, 0.858], ["Si", 0.8, 0.595, 0.9398], ["O", 0.7197, 0.5429, 0.8294], ["O", 0.7085, 0.9096, 0.7485], ["La", 0.5081, 0.5938, 0.7085], ["Si", 0.1807, 0.8138, 0.9584], ["O", 0.3549, 0.5981, 0.853], ["O", 0.1646, 0.1491, 0.2593], ["O", 0.8229, 0.3315, 0.7599], ["O", 0.5496, 0.7472, 0.8304], ["La", 0.6063, 0.2863, 0.4682], ["O", 0.3921, 0.3708, 0.8901], ["Si", 0.5515, 0.7273, 0.276], ["La", 0.4341, 0.7368, 0.0061], ["O", 0.8338, 0.5182, 0.6336], ["O", 0.8579, 0.9911, 0.9378], ["O", 0.3162, 0.7694, 0.6903], ["Si", 0.3382, 0.49, 0.9437], ["O", 0.226, 0.7306, 0.0616], ["Si", 0.7776, 0.7884, 0.3904], ["O", 0.0509, 0.9646, 0.7384], ["La", 0.1101, 0.4311, 0.3353], ["O", 0.5801, 0.0835, 0.161], ["O", 0.4093, 0.267, 0.5916], ["Si", 0.9125, 0.6131, 0.5606], ["O", 0.0175, 0.2502, 0.9737], ["O", 0.5739, 0.9259, 0.9496], ["O", 0.0442, 0.9467, 0.2576], ["O", 0.5815, 0.5917, 0.2704], ["La", 0.0075, 0.4444, 0.0267], ["O", 0.4133, 0.5363, 0.0547], ["O", 0.3494, 0.4859, 0.6392], ["O", 0.9122, 0.118, 0.6198], ["Si", 0.3476, 0.3841, 0.5395], ["Si", 0.0412, 0.0644, 0.6397], ["O", 0.6266, 0.18, 0.9221], ["O", 0.7903, 0.4082, 0.4182], ["O", 0.362, 0.9162, 0.5224], ["La", 0.43, 0.0665, 0.9996], ["O", 0.9681, 0.7046, 0.6494], ["O", 0.7749, 0.73, 0.9719], ["La", 0.9933, 0.3351, 0.6154], ["O", 0.1917, 0.7759, 0.3233], ["O", 0.2318, 0.3552, 0.1845], ["Si", 0.5854, 0.8825, 0.8133], ["O", 0.6271, 0.4176, 0.6686], ["O", 0.2472, 0.1622, 0.0485], ["O", 0.5733, 0.7874, 0.152], ["O", 0.7949, 0.9065, 0.4624], ["O", 0.5136, 0.7505, 0.5737], ["O", 0.3842, 0.9915, 0.2213], ["La", 0.2249, 0.9768, 0.3586], ["O", 0.8441, 0.0675, 0.1706], ["O", 0.3043, 0.6848, 0.4921], ["O", 0.2703, 0.56, 0.3007], ["O", 0.9943, 0.5575, 0.2051], ["O", 0.8806, 0.3408, 0.2175], ["La", 0.5916, 0.9642, 0.5482], ["Si", 0.4765, 0.0907, 0.2578], ["La", 0.7769, 0.5315, 0.2486], ["Si", 0.3778, 0.7824, 0.5657], ["O", 0.0628, 0.8767, 0.0082], ["La", 0.5085, 0.25, 0.7649], ["Si", 0.2545, 0.2176, 0.1781], ["O", 0.2012, 0.465, 0.963], ["La", 0.0454, 0.7538, 0.1888], ["O", 0.4422, 0.4155, 0.4361], ["La", 0.7828, 0.1152, 0.7928], ["O", 0.638, 0.1447, 0.6285], ["O", 0.788, 0.5, 0.0443], ["La", 0.7347, 0.908, 0.0865], ["O", 0.8318, 0.7781, 0.2605], ["O", 0.5206, 0.0997, 0.3895], ["La", 0.0194, 0.0715, 0.0733], ["O", 0.0151, 0.5344, 0.5044], ["O", 0.8254, 0.6723, 0.4603], ["O", 0.4905, 0.9547, 0.7361], ["O", 0.6346, 0.7894, 0.374], ["O", 0.9782, 0.2678, 0.4106], ["O", 0.1339, 0.7519, 0.8419], ["Si", 0.8548, 0.3024, 0.3522], ["O", 0.3496, 0.1312, 0.8268], ["O", 0.4146, 0.7439, 0.3053], ["O", 0.7682, 0.1918, 0.3616], ["La", 0.7181, 0.2314, 0.118], ["Si", 0.2941, 0.6853, 0.3512], ["La", 0.1757, 0.602, 0.7057], ["O", 0.1232, 0.1708, 0.6859], ["O", 0.9359, 0.5948, 0.9008], ["O", 0.091, 0.0164, 0.5156], ["O", 0.2154, 0.3686, 0.4943], ["Si", 0.7532, 0.4475, 0.7262]]}, "structure_after_r2scan": {"lattice_angstrom": [[11.209, -0.172, 0.015], [-0.172, 11.768, -0.113], [0.015, -0.113, 11.518]], "sites_fractional": [["O", 0.4058, 0.2005, 0.2183], ["La", 0.9274, 0.055, 0.38], ["La", 0.2721, 0.9558, 0.7289], ["La", 0.4389, 0.4352, 0.2288], ["O", 0.6289, 0.3595, 0.2219], ["O", 0.2941, 0.9046, 0.9374], ["O", 0.1023, 0.4257, 0.7581], ["La", 0.9245, 0.8263, 0.8194], ["La", 0.1928, 0.269, 0.8617], ["Si", 0.8022, 0.6039, 0.9377], ["O", 0.7185, 0.5482, 0.8276], ["O", 0.7142, 0.9111, 0.7493], ["La", 0.5082, 0.5944, 0.7071], ["Si", 0.1767, 0.8181, 0.9558], ["O", 0.3465, 0.5937, 0.8546], ["O", 0.1678, 0.1355, 0.2643], ["O", 0.8208, 0.3398, 0.7617], ["O", 0.5507, 0.7483, 0.8297], ["La", 0.5986, 0.2798, 0.4709], ["O", 0.3937, 0.3742, 0.8855], ["Si", 0.5518, 0.7277, 0.2774], ["La", 0.4327, 0.7359, 0.0051], ["O", 0.8322, 0.5206, 0.6312], ["O", 0.8556, 0.9977, 0.9404], ["O", 0.3236, 0.7605, 0.6925], ["Si", 0.3395, 0.4884, 0.9455], ["O", 0.2179, 0.7273, 0.0492], ["Si", 0.7822, 0.7874, 0.3898], ["O", 0.0452, 0.985, 0.7443], ["La", 0.1071, 0.4361, 0.3315], ["O", 0.5889, 0.0747, 0.1622], ["O", 0.3997, 0.2713, 0.5963], ["Si", 0.9116, 0.6161, 0.5592], ["O", 0.0015, 0.2448, 0.9704], ["O", 0.5758, 0.9239, 0.9521], ["O", 0.0441, 0.9383, 0.2621], ["O", 0.5785, 0.5949, 0.2798], ["La", 0.9997, 0.445, 0.0151], ["O", 0.422, 0.5387, 0.0525], ["O", 0.3472, 0.4902, 0.6326], ["O", 0.9091, 0.1204, 0.612], ["Si", 0.3401, 0.383, 0.5396], ["Si", 0.042, 0.0756, 0.6393], ["O", 0.6276, 0.1782, 0.9216], ["O", 0.787, 0.4047, 0.42], ["O", 0.3647, 0.9076, 0.527], ["La", 0.4306, 0.0648, 0.9962], ["O", 0.9657, 0.7098, 0.6488], ["O", 0.7784, 0.7371, 0.9661], ["La", 0.9977, 0.3416, 0.6135], ["O", 0.1847, 0.7661, 0.3259], ["O", 0.2377, 0.3432, 0.2014], ["Si", 0.5874, 0.8818, 0.815], ["O", 0.6216, 0.4178, 0.6687], ["O", 0.2443, 0.1638, 0.0518], ["O", 0.5765, 0.7794, 0.1509], ["O", 0.808, 0.9052, 0.4596], ["O", 0.5226, 0.749, 0.5735], ["O", 0.3825, 0.9855, 0.2141], ["La", 0.2291, 0.9656, 0.3597], ["O", 0.8522, 0.0683, 0.1749], ["O", 0.3046, 0.6816, 0.4917], ["O", 0.2752, 0.5589, 0.2977], ["O", 0.995, 0.5552, 0.2004], ["O", 0.8851, 0.342, 0.2185], ["La", 0.5974, 0.9626, 0.5504], ["Si", 0.4797, 0.0816, 0.2559], ["La", 0.7742, 0.5272, 0.2492], ["Si", 0.3834, 0.7768, 0.5665], ["O", 0.0562, 0.8755, 0.0083], ["La", 0.5074, 0.2499, 0.7649], ["Si", 0.2584, 0.2094, 0.1864], ["O", 0.2039, 0.4527, 0.9808], ["La", 0.0397, 0.7507, 0.1848], ["O", 0.4357, 0.4027, 0.4311], ["La", 0.791, 0.1209, 0.7976], ["O", 0.6347, 0.1462, 0.6281], ["O", 0.7859, 0.5141, 0.0427], ["La", 0.7362, 0.9087, 0.0905], ["O", 0.831, 0.7692, 0.2579], ["O", 0.5174, 0.0892, 0.3904], ["La", 0.025, 0.0705, 0.0713], ["O", 0.0195, 0.5409, 0.5068], ["O", 0.824, 0.6722, 0.4588], ["O", 0.4913, 0.9519, 0.7404], ["O", 0.6356, 0.7962, 0.3738], ["O", 0.9781, 0.2713, 0.4098], ["O", 0.1358, 0.7753, 0.8276], ["Si", 0.852, 0.3026, 0.3516], ["O", 0.3435, 0.1265, 0.8264], ["O", 0.4124, 0.7503, 0.3053], ["O", 0.7626, 0.1921, 0.3561], ["La", 0.7246, 0.2266, 0.1172], ["Si", 0.2923, 0.6832, 0.3511], ["La", 0.1708, 0.6044, 0.706], ["O", 0.1179, 0.1877, 0.6852], ["O", 0.942, 0.6018, 0.8988], ["O", 0.1016, 0.0211, 0.522], ["O", 0.202, 0.3692, 0.499], ["Si", 0.7515, 0.4513, 0.7257]]}, "run_times": ["r²SCAN and HSE06 on the channel's crystal in our DFT code (4 atoms): 11 s on 16 vCPUs (Intel Xeon).", "melt, quench and vibrations of the glass with PET-MAD, 6 runs (100 atoms): 1,531 to 2,599 s each on 4 vCPUs (AMD EPYC).", "r²SCAN relaxation of the glass in our DFT code, 6 runs (100 atoms): 172 to 604 s each on 16 vCPUs (AMD EPYC, Intel Xeon).", "levels of the glass in our DFT code, once with HSE06 and twice with dielectric-dependent PBE0, 6 runs (100 atoms): 292 to 605 s each on 16 vCPUs (AMD EPYC, Intel Xeon).", "melt and quench of the insulator on the channel with PET-MAD, 10 runs (285 atoms): 724 to 1,860 s each on 16 vCPUs (AMD EPYC, Intel Xeon).", "r²SCAN relaxation of the stack in our DFT code, 10 runs (375 atoms): 488 to 1,026 s each on 16 vCPUs (AMD EPYC, Intel Xeon)."]}